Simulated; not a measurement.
{"formula": "YIrGa3", "space_group": "P2_1/m", "property": "relaxed structure and formation energy", "method": {"name": "r²SCAN", "program": "dft", "known_error": "On alloys and other crystals with few anions or none in our tests, it missed measured formation enthalpies by 0.05 eV per atom and volumes by 1.5% on average. Its competing phases and elements may have used any of our builds. Put on one zero, their energies agreed within 0.13 meV per atom in nine of ten, but about one magnetic run in fifty ended in another state."}, "notes": ["A learned potential took the relaxation's first steps, and DFT finished it. No distortion of lower symmetry was looked for, except any that an order of spins or orbitals brings, so the crystal may be unstable against one.", "The values with spin–orbit coupling rest on a further run, with no atom moved. All the others leave it out.", "The hull is built from a list of measured and predicted phases of these elements, in the same method. Most of those were relaxed by a learned potential and then loosely by DFT, which in a few left the potential's cell as it was.", "In our tests the cohesive energies of 22 transition metals missed by 0.4 eV per atom on average, and a compound carries its elements' errors in proportion.", "The states at the Fermi level are averaged over about 0.1 eV.", "A label such as Ga1 counts that element's sites, in the structure's order.", "The formation energy is relative to hcp Y (ferromagnetic in r²SCAN, unlike the real metal; the moments lower that metal by about 40 meV per Y atom), fcc Ir and α-Ga."], "caution": "Some of these results are doubtful; see the notes after them.", "values": {"formation_energy_eV_per_atom": -0.665, "energy_above_hull_meV_per_atom": 116, "cohesive_energy_eV_per_atom": 4.62, "band_gap_eV": 0.0, "states_at_fermi_level_per_eV_per_atom": 0.4, "unenhanced_sommerfeld_coefficient_mJ_per_K2_per_mol_of_atoms": 0.93, "density_g_per_cm3": 8.88, "volume_Å3_per_atom": 18.34, "magnetic_order": "none", "formation_energy_with_spin_orbit_eV_per_atom": -0.659, "band_gap_with_spin_orbit_eV": 0.0, "states_at_fermi_level_with_spin_orbit_per_eV_per_atom": 0.37, "dimensions_of_bonding": 3, "is_polar": false, "nearest_neighbours_Å": {"Ir–Ga": 2.49, "Y–Ga": 2.97}, "neighbours": {"Y": "11 Ga at 2.97 to 3.60 Å, 2 Ir at 3.10 Å and 2 Y at 3.83 Å [2 more Ir at 3.65 to 3.66 Å]", "Ir": "7 Ga at 2.49 to 2.61 Å and 2 Y at 3.10 Å", "Ga1": "3 Ir (1 at 2.53 and 2 at 2.61 Å), 3 Ga (1 at 2.64 and 2 at 2.91 Å) and 4 Y (2 at 2.97, 1 at 3.42 and 1 at 3.49 Å) [2 more Ga at 3.28 Å]", "Ga2": "3 Ir (1 at 2.50 and 2 at 2.56 Å), 6 Ga at 2.64 to 3.14 Å and 3 Y (2 at 3.03 and 1 at 3.22 Å)", "Ga3": "1 Ir at 2.49 Å, 7 Ga at 2.73 to 3.14 Å and 4 Y (2 at 3.18, 1 at 3.30 and 1 at 3.60 Å)"}, "shortest_distances_of_other_pairs_Å": {"Ir–Ir": 3.96}, "lowest_mixture_of_other_formulas": [{"formula": "Y2Ir3Ga9", "space_group": "Cmcm", "share_of_atoms": 0.467, "formation_energy_eV_per_atom": -0.739, "structure_is_from": "the Materials Project"}, {"formula": "Y2Ir3Ga5", "space_group": "Ibam", "share_of_atoms": 0.333, "formation_energy_eV_per_atom": -0.843, "structure_is_from": "Alexandria"}, {"formula": "YGa2", "space_group": "P6/mmm", "share_of_atoms": 0.2, "formation_energy_eV_per_atom": -0.773, "structure_is_from": "the Materials Project"}], "energy_above_that_mixture_meV_per_atom": 116}, "structure": {"cell": {"a": 6.636, "b": 4.19, "c": 6.824, "beta": 104.8}, "sites": [["Y", "2e", 0.1763, 0.25, 0.2106], ["Ir", "2e", 0.7384, 0.25, 0.4421], ["Ga", "2e", 0.0964, 0.25, 0.6855], ["Ga", "2e", 0.4863, 0.25, 0.6586], ["Ga", "2e", 0.6621, 0.25, 0.066]], "relaxed_in": "r²SCAN", "before_relaxation": {"source": "a calculated one from the Alexandria database", "space_group": "P2_1/m", "cell": {"a": 6.664, "b": 4.239, "c": 6.867, "beta": 104.85}, "sites": [["Y", "2e", 0.1783, 0.25, 0.2124], ["Ir", "2e", 0.7403, 0.25, 0.4398], ["Ga", "2e", 0.0967, 0.25, 0.6913], ["Ga", "2e", 0.4858, 0.25, 0.656], ["Ga", "2e", 0.6628, 0.25, 0.0621]]}}, "notes_on_the_results": {"notes": ["Another structure of this formula, one from Alexandria in space group Pm-3m, lies 73 meV per atom below the crystal. That structure has a formation energy of −0.738 eV per atom and 17.4 Å³ per atom, and is listed with 15 atoms in its primitive cell. On its own mesh of k-points, that structure's gap is zero in r²SCAN.", "No lower state came from starting with parallel or opposed spins."]}, "run_times": {"relaxation_and_ground_state": ["The learned potential PET-MAD, first guess at the structure, which DFT may not use (10 atoms): 11 s on 4 vCPUs (AMD EPYC).", "r²SCAN single point, 6 runs (10 atoms): from 15 s (180 k-points, light settings) to 23 s (54 k-points, spin-polarised) on 4 vCPUs (Intel Xeon), summing to 1.7 min.", "r²SCAN single point, 9 runs: from 5 s (10 atoms, 180 k-points, spin-polarised, light settings) to 55 s (20 atoms, 105 k-points, spin-polarised, light settings) on 16 vCPUs, summing to 2.6 min.", "r²SCAN relaxation, 2 runs (10 atoms): 8 s (224 k-points, 7 steps) and 31 s (480 k-points, 6 steps) on 16 vCPUs.", "r²SCAN single point with band energies (10 atoms, 240 k-points, bands at 348 k-points): 33 s on 16 vCPUs (Intel Xeon).", "r²SCAN single point with density of states (10 atoms, 120 k-points, 960-point k-mesh for the density of states): 14 s on 16 vCPUs (Intel Xeon).", "r²SCAN+SOC single point with density of states (10 atoms, 120 k-points, 960-point k-mesh for the density of states): 53 s on 16 vCPUs (Intel Xeon).", "Together these used 86 vCPU-minutes."]}}